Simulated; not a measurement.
{"formula": "CoSn2", "space_group": "C2/m", "property": "magnetic moments under pressure", "method": {"name": "r²SCAN, from cells of slightly less and more volume with the shape and atoms relaxed, at 0 K", "program": "dft", "known_error": "In our tests of r²SCAN on three strongly magnetic metals, the net moment's fall with pressure was within 12% of the measured one in two of them, but three times too small in YFe₂, and in 29 crystals whose d ln m/d ln V was 1 or more, another meta-GGA found no magnetic order in half, and typically differed by a factor of two in the rest."}, "notes": ["The values leave out spin–orbit coupling.", "The remaining notes are on the crystal's structure and ground state.", "r²SCAN puts the magnetic metals Cr, Fe and Co too low in energy beside many of their compounds, so one that has been made can seem unstable, most of all where that element is among its competing phases. r²SCAN puts grey tin, the reference for Sn, about 0.1 eV per atom too far below white tin, the metal (against the real difference in Mehl et al., arXiv:2010.07168). So a metal's formation energy can be about 0.1 eV too high for each Sn atom, as our fit to measured intermetallics also finds, with a wide scatter. That changes its energy above the hull only where elemental Sn is a competing phase.", "r²SCAN can give a metal moments that are too large, or that the real one lacks, and can choose the wrong order."], "caution": "Some of these results are doubtful; see the notes after them.", "structure": {"cell": {"a": 9.346, "b": 3.946, "c": 7.422, "beta": 121.78}, "sites": [["Co", "4i", 0.1373, 0, 0.167], ["Sn", "4i", 0.1773, 0, 0.5764], ["Sn", "4i", 0.4054, 0, 0.1147]], "relaxed_in": "r²SCAN", "starting_structure": "a calculated one from the Alexandria database"}, "values": {"log_moment_slope_with_log_volume": null, "hydrostatic_bulk_modulus_GPa": null}, "ground_state": {"method": "r²SCAN", "program": "dft", "energy_above_hull_meV_per_atom": 144, "magnetic_order": "ferromagnetic"}, "notes_on_the_results": {"notes": ["Under pressure the cell's shape doesn't follow smoothly, so the numbers that follow may be far off, and don't count as results. With 2% less and more volume (steps of 0.02 in ln V), and the shape and atoms relaxed, in the same magnetic order, the pressure changes by +1.57 and −1.25 GPa, which is a bulk modulus of 70.7 GPa. Each 1% of volume changes a by 0.30%, b by 0.23% and c by 0.47%, and the angles too. The integral of the spin density's size, which is 0.46 μB per atom, changes by −8.64% when squeezed and by +9.98% when stretched, so d ln m/d ln V is 4.66. The net moment changes by −0.082 and +0.111 μB per formula unit.", "Its elastic constants didn't settle whether the structure is mechanically stable, and these results are for it with its symmetry kept.", "The remaining notes are on the crystal's structure and ground state.", "Another structure of this formula, one built by analogy with a form of IrSn₂, in space group Fm-3m, lies 86 meV per atom below the crystal.", "Another structure of this formula, a measured one (COD 1524261) in space group I4/mcm, lies 30 meV per atom below the crystal."]}, "run_times": {"this_property": ["r²SCAN relaxation in a fixed cell, 9 runs (6 atoms, 756 k-points, spin-polarised): from 42 s (2 steps) to 1.7 min (5 steps) on 16 vCPUs (Intel Xeon), summing to 10 min."]}}